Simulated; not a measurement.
{"formula": "Y6Co2Al", "space_group": "Immm", "property": "magnetic ordering temperature, exchange couplings and magnons", "method": {"name": "r²SCAN linear response, with a classical Monte Carlo", "program": "The DFT code and UppASD 6.0.2"}, "notes": ["The spins are turned slightly, with all the electrons free to relax, and the energy is mapped on E = −Σ J e·e over pairs of unit vectors, so a positive J favours parallel spins.", "The model leaves out anisotropy, which can hold a collinear order against a small gain.", "The Curie–Weiss temperature is much rougher than an ordering temperature, and can have the wrong sign where couplings compete.", "A coupling's neighbours are the number of such pairs that an atom of its first site has, on average.", "An element's sites are numbered as they come in the structure.", "The remaining notes are on the crystal's structure and ground state.", "r²SCAN puts the magnetic metals Cr, Fe and Co too low in energy beside many of their compounds, so one that has been made can seem unstable, most of all where that element is among its competing phases.", "r²SCAN can give a metal moments that are too large, or that the real one lacks, and can choose the wrong order."], "caution": "Some of these results are doubtful; see the notes after them.", "structure": {"cell": {"a": 9.478, "b": 9.608, "c": 9.955}, "sites": [["Y", "8l", 0, 0.293, 0.2289], ["Y", "8m", 0.202, 0, 0.1823], ["Y", "8n", 0.2861, 0.3156, 0], ["Co", "4g", 0, 0.1173, 0], ["Co", "4i", 0, 0, 0.3916], ["Al", "2b", 0, 0.5, 0.5], ["Al", "2d", 0.5, 0, 0.5]], "relaxed_in": "r²SCAN", "starting_structure": "a calculated one from the Open Quantum Materials Database"}, "values": {"curie_temperature_K": null, "mean_field_temperature_K": null, "curie_weiss_temperature_K": 457, "model_keeps_the_order": false, "magnon_bandwidth_meV": null, "mean_spins_by_hirshfeld_partitioning_μB": {"Co1": 0.89, "Co2": 1.02}, "chief_couplings": [{"pair": "Co2–Co2", "distance_Å": 2.16, "neighbours": 1, "J_meV": 114.6}, {"pair": "Co2–Co2", "distance_Å": 7.31, "neighbours": 4, "J_meV": -1.5}, {"pair": "Co1–Co1", "distance_Å": 2.25, "neighbours": 1, "J_meV": 71.4}, {"pair": "Co1–Co2", "distance_Å": 4.06, "neighbours": 2, "J_meV": 4.1}, {"pair": "Co1–Co2", "distance_Å": 6.09, "neighbours": 4, "J_meV": -0.37}, {"pair": "Co1–Co2", "distance_Å": 6.16, "neighbours": 2, "J_meV": 5.6}]}, "ground_state": {"method": "r²SCAN", "program": "dft", "energy_above_hull_meV_per_atom": 6, "magnetic_order": "ferrimagnetic", "kind_of_order_is_decided_in_this_method": false}, "notes_on_the_results": {"notes": ["In this calculation it is a metal. The moments on Y1 (0.24 μB), Y2 (0.27 μB) and Y3 (0.26 μB) count as induced, and not as spins. Induced moments are by Hirshfeld's partitioning. The spins of Co1 and Co2 are given the atoms' own moments, by Hirshfeld's partitioning, since the DFT code's figure for the moment that turns with each is much smaller, or of the other sign. The magnons depend on that choice, and are rough.", "All of one atom's couplings add up to: Co1 +89.0, Co2 +140 meV. The model fades them out between 12 and 24 Å, and each sum is of the faded ones, though the chief couplings are given whole.", "Cooled in UppASD, the model ends in a spiral with a period of about 22 Å, 1.4 meV per spin below this order. That gain is 2.4% of the cooled state's energy. In that state the Co2–Co2 pairs at 7.31 Å that are parallel in this order have a mean cosine of +0.17, and the Co2–Co2 pairs at 8.39 Å that are parallel in this order have a mean cosine of +0.17.", "In a classical Monte Carlo (UppASD) the cooled state orders at 97 K, against 498 K in mean field. Since that state isn't the collinear order that was calculated, neither of its temperatures is given as a value. Moments this small change their size as they turn, which the model leaves out, so the temperatures may be wrong by a factor of two or more.", "The response is on a k-mesh of 216 points, with a smearing of 0.1 eV.", "A metal's distant couplings converge slowly. In our test on 142 metals of up to 16 atoms, by the force theorem, a k-mesh 1.5 times as fine, with the couplings faded out by 36 Å, changed the mean-field temperature by a median 1%. It changed those stiffnesses and magnon speeds that we would give as values by a median 3%, and one in ten by over 14%, and it reversed the order's stability against small turns in 9 of the metals.", "The remaining notes are on the crystal's structure and ground state.", "The magnetic order is undecided, since the lowest states are too close to rank with confidence."]}, "run_times": {"this_property": ["r²SCAN single point (18 atoms, 32 k-points, spin-polarised, light settings): 30 s on 4 vCPUs (AMD EPYC).", "r²SCAN single point with exchange couplings (18 atoms, 6×6×6 k-mesh, spin-polarised): 5.8 min on 16 vCPUs (Intel Xeon).", "UppASD, classical Heisenberg Monte Carlo temperature scan with the model's ground state (4 spins and 1,022 couplings per cell, supercells of some thousands of spins): 4.3 min on 2 vCPUs (AMD EPYC).", "Together these used 1.7 vCPU-hours."]}}